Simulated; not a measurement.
{"material": "amorphous SiO₂/largely crystalline HfO₂ with an oxide layer of 50% Al and 50% Dy", "family": "dipole layers between amorphous silica and largely crystalline hafnia", "design": {"dopant": "Al", "codopant": "Dy", "share": 50}, "added_cations_1e14_per_cm2": {"Al": 3.63, "Dy": 3.63}, "method": "Learned potentials made this structure. NEP89 quenched the two films, and PET-MAD relaxed them, and then, with every mass set to 25 u, melted the middle of the stack at 5000 K, held it at 3200 K for 4.5 ps, cooled it to 1400 K in 9 ps and then to 100 K, and relaxed it. r²SCAN in our DFT code at 500 eV (PAW, Γ point, dipole correction) then relaxed it for up to 12 steps, towards 0.12 eV/Å. Atoms tagged 0 stayed where the potentials put them, and those tagged 2 moved as one body. The undoped stacks' and crystalline oxides' values were calculated beforehand in our DFT code, with the same PAW files. A threshold shift is the vacuum step of a blank, which is the same stack with a layer of HfO₂, less this stack's. The learned potential is poor for open 4f shells, so it melted Y in place of Dy, and only the DFT relaxation tells the two apart. There Dy is trivalent, with its 4f electrons held in the core, so their levels are left out of the gap.", "check_against_measurements": "This method missed its check: for six elements, differences between mean shifts were 0.32 V off, where 0.25 was allowed and predicting no change gives 0.44. That supports a large change's direction, and not its size. The other quantities are unchecked. Measured with Al alone, in other stacks: +40 mV for each 10¹⁴/cm² (Suarez-Segovia et al., IEEE Electron Device Letters), and +0.12 V for 0.56 nm of its oxide (Zheng et al., IEEE Transactions on Electron Devices, 2022). Measured with Dy alone, in other stacks: about −0.25 V from a 1 nm cap, of which an unknown share reached the interface (Van Elshocht et al., Journal of Vacuum Science and Technology B 27, 209, 2009).", "limits": "There is no silicon channel, gate metal or fixed charge, and the layer was put at the interface by hand. The potentials have no explicit long-range electrostatics. PET-MAD's energies favour large dipoles more than r²SCAN's do, so it probably exaggerates differences between layers. The slab's free faces can set its gap. The melt's height is fixed by an assumed volume for each oxide, which the added thickness mostly repeats.", "note": "This is one small glass. Its step scatters from glass to glass by 0.6 to 1.2 V, depending on the layer, so only the mean of many is a prediction. A state's shares are as our DFT code divides it among the atoms, and another division would give other shares.", "caution": "Some of these results are doubtful; see the notes after them.", "zero_of_the_shifts": "The blank only adds HfO₂ to HfO₂, which should shift nothing, yet its vacuum step lies 0.26 ± 0.05 V from that of the stack with no layer, for an unknown cause. So the zero of these shifts is unsure by about that much, and those from the blank were mostly more negative than the measured ones. This layer's mean shift is negative from the blank and positive from the stack with no layer, so the calculation doesn't show which way it moves a threshold.", "threshold_shift_of_all_cells_V": {"mean": -0.203, "standard_error": 0.077, "cells": 127, "mean_from_the_stack_with_no_layer": 0.067}, "r2SCAN": {"vacuum_step_hafnia_less_silica_eV": -2.425, "slab_gap_eV": 3.352, "highest_filled_state_shares": {"O": 0.96, "Si": 0.03, "Hf": 0.0, "Al": 0.0, "Dy": 0.01}, "lowest_empty_state_shares": {"O": 0.39, "Si": 0.0, "Hf": 0.6, "Al": 0.01, "Dy": 0.0}, "threshold_shift_V": 0.04, "largest_force_left_eV_per_angstrom": 0.081, "dopants": {"Al": {"effective_coordination_number": 4.18, "oxygen_bond_angstrom": 1.803, "share_of_its_oxygens_on_Si": 0.56, "share_of_its_oxygens_on_Hf": 0.62}, "Dy": {"effective_coordination_number": 4.99, "oxygen_bond_angstrom": 2.256, "share_of_its_oxygens_on_Si": 0.59, "share_of_its_oxygens_on_Hf": 0.5}}, "Si_O_Si_bridges": 38, "oxygens_on_one_Si": 20, "O_O_bonds": 0}, "structure_from_the_learned_potentials": {"cell_angstrom": [10.5, 10.5, 29.0], "elements": "O Si Si Si O O O Si O O O Si Si O Si O Si Si Si O Si O O Si O O O Si Si O O O O O Si O O Si O O Si O O O O Si O O Si O O O O Si O Si O O O Si Si O O Si O O O O O O O O Hf O O Hf O O O O Hf O O Hf Hf O Hf O O O Hf O Hf O O O O O Hf O Hf O O O Hf O O Hf O O Hf Hf O O Hf O O O O Hf Hf O O O O Hf O Hf O O Hf O O O Hf O O O Hf O Hf O O Hf O O Al O Dy O O O Dy Dy Al Al Dy Al O O O O O O", "tags": "11100011111001000110111001011001110001011000001100101011000001110010000121212211121221122211111221212111221211112122221122111122221211222222112111111111111111111111", "positions_angstrom": [[3.191, 4.499, 14.522], [6.281, 3.122, 10.627], [6.694, 6.992, 9.27], [1.159, 3.825, 6.073], [6.919, 7.622, 6.089], [6.469, 1.469, 6.31], [10.287, 4.022, 9.954], [9.262, 2.819, 10.373], [3.087, 2.384, 12.797], [1.935, 0.083, 13.369], [3.712, 8.196, 10.617], [8.874, 3.632, 6.399], [10.361, 4.846, 8.574], [6.359, 1.504, 10.749], [3.841, 4.795, 5.877], [1.033, 4.197, 7.66], [7.846, 0.888, 6.988], [7.099, 0.213, 10.048], [4.209, 9.708, 10.213], [4.77, 3.497, 5.478], [0.006, 8.026, 14.547], [8.165, 9.933, 11.041], [3.106, 9.655, 15.551], [8.081, 8.376, 6.973], [1.217, 0.791, 8.31], [9.351, 2.522, 11.954], [1.856, 8.238, 7.491], [4.567, 10.46, 15.473], [0.352, 0.104, 9.444], [8.982, 2.022, 6.692], [10.392, 9.069, 8.943], [6.451, 3.785, 12.116], [6.054, 7.372, 10.845], [7.881, 6.028, 12.808], [2.26, 1.358, 7.207], [3.602, 4.779, 7.476], [3.718, 9.927, 8.701], [3.337, 0.751, 12.835], [2.317, 4.683, 5.285], [7.776, 3.324, 9.924], [7.216, 4.646, 13.258], [7.567, 8.204, 8.532], [1.594, 2.268, 6.059], [10.159, 4.002, 5.447], [4.715, 6.122, 5.556], [6.066, 3.047, 6.361], [4.383, 5.946, 12.34], [5.811, 9.743, 9.934], [0.318, 7.854, 7.966], [0.245, 6.421, 8.74], [1.054, 10.307, 10.821], [8.157, 9.908, 6.432], [4.558, 0.489, 13.925], [4.162, 3.597, 8.419], [9.787, 1.348, 9.823], [4.592, 7.43, 11.763], [7.372, 3.883, 5.837], [3.384, 2.216, 8.02], [7.768, 0.681, 8.573], [3.17, 9.232, 7.324], [5.41, 7.195, 6.565], [4.772, 3.651, 10.012], [7.924, 6.17, 9.867], [2.329, 3.186, 14.001], [5.585, 6.609, 8.08], [2.811, 0.039, 6.431], [3.791, 0.28, 11.344], [9.612, 7.793, 6.846], [8.996, 4.578, 7.721], [4.389, 8.449, 6.633], [5.712, 3.369, 7.933], [4.32, 8.346, 13.093], [4.177, 0.044, 23.287], [3.928, 6.77, 15.258], [5.649, 0.045, 21.902], [3.076, 0.143, 19.537], [2.884, 8.801, 23.659], [8.169, 7.043, 21.707], [9.379, 7.118, 15.218], [3.636, 4.757, 17.544], [0.424, 1.621, 18.441], [8.172, 3.544, 21.708], [1.668, 5.398, 20.045], [4.177, 3.544, 23.289], [6.761, 5.297, 22.193], [2.122, 8.78, 19.938], [2.401, 5.646, 16.159], [5.644, 7.045, 21.899], [0.078, 1.794, 23.71], [0.077, 8.795, 23.712], [2.903, 3.657, 19.514], [10.057, 10.182, 19.038], [8.092, 3.698, 19.494], [6.872, 1.728, 20.046], [7.204, 0.053, 17.915], [2.924, 0.045, 21.701], [5.325, 8.793, 23.715], [8.936, 4.385, 17.772], [9.429, 3.544, 23.29], [7.425, 8.582, 19.777], [1.51, 5.299, 22.188], [1.794, 1.749, 20.121], [6.16, 5.03, 14.47], [4.241, 5.209, 19.945], [1.514, 1.796, 22.186], [0.393, 7.048, 21.897], [6.384, 3.549, 18.153], [6.764, 1.794, 22.195], [4.087, 2.047, 19.203], [0.231, 9.254, 15.654], [5.729, 1.54, 18.175], [0.154, 5.365, 18.45], [5.649, 3.545, 21.902], [6.803, 6.7, 17.32], [1.513, 8.797, 22.185], [0.398, 0.046, 21.896], [0.076, 5.296, 23.712], [5.322, 5.296, 23.715], [9.265, 2.043, 19.484], [5.514, 5.433, 18.335], [9.427, 7.045, 23.289], [8.175, 0.038, 21.709], [4.683, 7.41, 18.585], [0.49, 5.286, 16.405], [6.941, 5.55, 19.924], [8.256, 0.113, 19.612], [2.922, 3.547, 21.705], [9.432, 0.042, 23.288], [8.135, 5.297, 23.663], [8.138, 1.797, 23.664], [1.116, 0.625, 15.313], [2.882, 5.301, 23.658], [1.91, 0.172, 17.925], [0.874, 3.763, 13.623], [6.762, 8.795, 22.192], [2.917, 7.054, 21.703], [0.396, 3.547, 21.897], [2.885, 1.798, 23.658], [4.174, 7.046, 23.287], [5.326, 1.794, 23.715], [3.028, 6.931, 19.603], [1.56, 7.392, 14.553], [8.135, 8.794, 23.665], [6.123, 8.678, 17.818], [9.642, 7.227, 18.61], [4.853, 10.083, 18.819], [3.192, 8.209, 14.462], [8.419, 3.9, 14.164], [8.367, 5.488, 15.933], [5.599, 9.288, 16.01], [4.854, 1.225, 16.447], [1.882, 6.887, 17.88], [0.578, 8.742, 17.824], [8.374, 7.557, 11.51], [9.832, 2.98, 13.581], [8.382, 6.828, 19.872], [10.081, 0.152, 12.257], [4.54, 5.577, 14.041], [10.383, 1.451, 16.642], [1.232, 3.525, 18.38], [10.152, 1.317, 14.09], [9.392, 5.21, 20.085], [2.283, 2.223, 15.298], [9.966, 8.533, 13.076]]}, "structure_after_r2SCAN": {"cell_angstrom": [10.5, 10.5, 29.0], "elements": "O Si Si Si O O O Si O O O Si Si O Si O Si Si Si O Si O O Si O O O Si Si O O O O O Si O O Si O O Si O O O O Si O O Si O O O O Si O Si O O O Si Si O O Si O O O O O O O O Hf O O Hf O O O O Hf O O Hf Hf O Hf O O O Hf O Hf O O O O O Hf O Hf O O O Hf O O Hf O O Hf Hf O O Hf O O O O Hf Hf O O O O Hf O Hf O O Hf O O O Hf O O O Hf O Hf O O Hf O O Al O Dy O O O Dy Dy Al Al Dy Al O O O O O O", "tags": "11100011111001000110111001011001110001011000001100101011000001110010000121212211121221122211111221212111221211112122221122111122221211222222112111111111111111111111", "positions_angstrom": [[3.087, 4.556, 14.328], [6.268, 3.119, 10.562], [6.701, 6.978, 9.246], [1.159, 3.825, 6.073], [6.919, 7.622, 6.089], [6.469, 1.469, 6.31], [10.277, 4.008, 9.949], [9.233, 2.81, 10.329], [2.97, 2.416, 12.629], [1.886, 0.111, 13.306], [3.699, 8.181, 10.575], [8.874, 3.632, 6.399], [10.361, 4.846, 8.574], [6.346, 1.506, 10.727], [3.841, 4.795, 5.877], [1.033, 4.197, 7.66], [7.846, 0.888, 6.988], [7.082, 0.211, 10.032], [4.203, 9.694, 10.189], [4.77, 3.497, 5.478], [-0.054, 8.089, 14.427], [8.14, 9.927, 11.026], [3.078, 9.681, 15.415], [8.081, 8.376, 6.973], [1.217, 0.791, 8.31], [9.251, 2.527, 11.911], [1.856, 8.238, 7.491], [4.523, 10.492, 15.25], [0.362, 0.095, 9.432], [8.982, 2.022, 6.692], [10.392, 9.069, 8.943], [6.436, 3.812, 12.038], [6.052, 7.366, 10.811], [7.85, 6.065, 12.861], [2.26, 1.358, 7.207], [3.602, 4.779, 7.476], [3.718, 9.927, 8.701], [3.242, 0.788, 12.698], [2.317, 4.683, 5.285], [7.757, 3.313, 9.854], [7.162, 4.652, 13.198], [7.567, 8.204, 8.532], [1.594, 2.268, 6.059], [10.159, 4.002, 5.447], [4.715, 6.122, 5.556], [6.066, 3.047, 6.361], [4.355, 5.936, 12.253], [5.803, 9.73, 9.939], [0.318, 7.854, 7.966], [0.245, 6.421, 8.74], [1.057, 10.3, 10.812], [8.157, 9.908, 6.432], [4.511, 0.533, 13.722], [4.162, 3.597, 8.419], [9.787, 1.33, 9.829], [4.591, 7.42, 11.702], [7.372, 3.883, 5.837], [3.384, 2.216, 8.02], [7.768, 0.681, 8.573], [3.17, 9.232, 7.324], [5.41, 7.195, 6.565], [4.752, 3.655, 10.003], [7.923, 6.156, 9.864], [2.236, 3.24, 13.821], [5.585, 6.609, 8.08], [2.811, 0.039, 6.431], [3.724, 0.302, 11.24], [9.612, 7.793, 6.846], [8.996, 4.578, 7.721], [4.389, 8.449, 6.633], [5.712, 3.369, 7.933], [4.317, 8.328, 13.038], [3.908, 0.111, 23.011], [3.839, 6.764, 15.181], [5.381, 0.112, 21.626], [2.817, 0.21, 19.242], [2.616, 8.868, 23.383], [7.901, 7.11, 21.431], [9.302, 7.302, 15.201], [3.358, 4.813, 17.333], [0.153, 1.702, 18.21], [7.904, 3.611, 21.433], [1.413, 5.469, 19.791], [3.908, 3.611, 23.013], [6.492, 5.364, 21.917], [1.848, 8.846, 19.63], [2.132, 5.681, 15.882], [5.376, 7.112, 21.624], [-0.191, 1.861, 23.434], [-0.191, 8.862, 23.436], [2.668, 3.732, 19.232], [9.818, 10.26, 18.786], [7.817, 3.773, 19.229], [6.609, 1.797, 19.798], [6.969, 0.135, 17.687], [2.655, 0.112, 21.425], [5.056, 8.86, 23.439], [8.687, 4.441, 17.536], [9.16, 3.611, 23.014], [7.16, 8.645, 19.521], [1.242, 5.366, 21.912], [1.542, 1.797, 19.85], [6.082, 5.024, 14.402], [3.995, 5.287, 19.69], [1.246, 1.863, 21.91], [0.124, 7.114, 21.621], [6.115, 3.626, 17.918], [6.496, 1.861, 21.919], [3.821, 2.101, 18.929], [0.207, 9.348, 15.459], [5.496, 1.619, 17.942], [-0.094, 5.422, 18.22], [5.38, 3.612, 21.626], [6.612, 6.77, 17.126], [1.245, 8.864, 21.909], [0.129, 0.113, 21.62], [-0.193, 5.363, 23.436], [5.054, 5.363, 23.439], [8.983, 2.111, 19.221], [5.253, 5.511, 18.055], [9.158, 7.112, 23.013], [7.906, 0.105, 21.433], [4.431, 7.48, 18.314], [0.224, 5.306, 16.164], [6.666, 5.621, 19.664], [8.018, 0.198, 19.358], [2.653, 3.614, 21.429], [9.163, 0.109, 23.012], [7.867, 5.364, 23.387], [7.869, 1.864, 23.388], [1.124, 0.695, 15.254], [2.613, 5.368, 23.383], [1.677, 0.262, 17.598], [0.783, 3.846, 13.483], [6.494, 8.862, 21.916], [2.649, 7.121, 21.427], [0.128, 3.614, 21.621], [2.617, 1.864, 23.382], [3.905, 7.113, 23.012], [5.057, 1.861, 23.439], [2.778, 6.991, 19.324], [1.49, 7.394, 14.466], [7.867, 8.861, 23.389], [5.918, 8.734, 17.612], [9.38, 7.294, 18.382], [4.6, 10.15, 18.557], [3.162, 8.216, 14.376], [8.347, 3.901, 14.105], [8.22, 5.614, 15.721], [5.564, 9.335, 15.759], [4.734, 1.286, 16.193], [1.609, 6.916, 17.626], [0.32, 8.776, 17.603], [8.342, 7.571, 11.475], [9.765, 3.0, 13.516], [8.103, 6.877, 19.601], [10.03, 0.175, 12.186], [4.476, 5.594, 13.957], [10.208, 1.565, 16.403], [0.967, 3.601, 18.16], [10.18, 1.361, 13.972], [9.123, 5.276, 19.841], [2.222, 2.33, 15.155], [9.948, 8.517, 12.939]]}, "notes_on_the_results": {"known_limit": "Where our DFT code holds a lanthanide's 4f shell in the core, it uses pslibrary's PAW files with an added f projector. That projector was set by agreement with VASP, so a repeat in VASP isn't wholly independent. "}, "run_times": ["melt and quench of 2 cells with the learned potential PET-MAD, 64 runs (164 atoms): 2,225 to 6,183 s each on 4 vCPUs (AMD EPYC, Intel Xeon).", "r²SCAN relaxation in our DFT code, 128 runs (164 atoms): 113 to 864 s each on 16 vCPUs (AMD EPYC, Intel Xeon).", "HSE06 single point in our DFT code, 4 runs (164 atoms): 510 to 821 s each on 16 vCPUs (AMD EPYC, Intel Xeon)."]}